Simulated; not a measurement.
{"formula": "Tb7RhI12", "space_group": "R-3", "property": "point defect", "of": {"defect": "interstitial H"}, "method": {"name": "HSE06 supercell at one k-point, with the atoms held where r²SCAN+rVV10 left them after a search in PBEsol, and corrected for its size", "program": "VASP 6.6.1, with our DFT code for the band gap and the permittivities, and pydefect 0.10.1 for the correction", "known_error": "Hydrogen's levels were 0.09 eV from measured ones on average in eight semiconductors."}, "notes": ["Only its likeliest places were calculated, so a lower one may have been missed. Only the nearest neighbours are listed, so longer bonds may be left out.", "The remaining notes are on the crystal's structure and ground state.", "Tb is calculated as trivalent, with its 4f electrons held in the core, so their moment and levels are left out. Its PAW file is pslibrary's, regenerated with an added f projector that was set by agreement with VASP.", "The ground state's values with spin–orbit coupling are our DFT code's without it, plus the changes that VASP finds in r²SCAN, since our DFT code can't add it with our PAW files that hold 4f electrons in the core."], "caution": "Some of these results are doubtful; see the notes after them.", "structure": {"cell": {"a": 15.436, "c": 10.733}, "sites": [["Tb", "3a", 0, 0, 0], ["Tb", "18f", 0.0442, 0.16, 0.3591], ["Rh", "3b", 0, 0, 0.5], ["I", "18f", 0.016, 0.5876, 0.16], ["I", "18f", 0.0507, 0.1817, 0.8401]], "relaxed_in": "r²SCAN+rVV10", "starting_structure": "a calculated one from the Materials Project"}, "values": {"host_band_gap_eV": 0.45, "stable_charges": [1, 0], "transition_levels": [{"charges": "+1/0", "above_valence_band_eV": 0.13, "below_conduction_band_eV": 0.32}]}, "ground_state": {"method": "r²SCAN+rVV10", "program": "our DFT code", "energy_above_hull_meV_per_atom": 0, "magnetic_order_without_4f_moments": "none"}, "notes_on_the_results": {"notes": ["Charges from +1 to −1 were calculated, in a supercell of 60 atoms whose images lie 10.7 Å apart. There, at one mean-value k-point, away from Γ, VASP relaxed 13 defect structures with PBEsol, and then, with r²SCAN+rVV10, the best at each charge that the defect held. A relaxation stops, often at its first step in the second functional, once it is predicted to gain under 4 meV more in the first or 8 meV in the second, and that gain is counted. One that runs out of steps may have up to 50 meV left. The size correction (after Kumagai and Oba) uses a static permittivity of 10.1 to 18.6 by axis, from our DFT code's perturbation theory with r²SCAN. That functional gives this crystal a direct gap of only 0.19 eV, so the permittivity is a rough one, from a coarse k-mesh that avoids the points of high symmetry.", "VASP then ran HSE06 on three of the defect's structures and on the perfect cell, with the atoms held. Those are the states that were stable in r²SCAN or might become so, and the hybrid hasn't tested any other charge. The valence-band top is the perfect cell's highest level, moved by r²SCAN's step from its k-point to the true top, and the gap of 0.4 eV is HSE06's by our DFT code. These values leave out spin–orbit coupling, which hardly changes the ground state's gap. The 4f electrons of Tb are held in the core, so any band edge, level or trapping that they would bring is left out.", "As the Fermi level rises through the gap, the defect's charge goes from +1 to 0. (+1/0) lies 0.13 eV above the valence-band top and 0.32 eV below the conduction-band bottom. No negative state was found to be stable in the gap (though the crossing (0/−1) lies only 0.10 eV inside the conduction band).", "Counting from the valence-band top, the study from r²SCAN+rVV10's energies, in the same gap, has (+1/0) not settled; (0/−1) not settled. Not all of that study's levels are settled.", "At a charge of +1, it has 1 Rh at 1.77 Å. At a charge of 0, with one unpaired electron and 64% of the atoms' spin on one Tb, it has 1 Rh at 1.75 Å.", "Not every starting structure settled in the search for a distortion that traps an electron at a charge of +1, so a lower state at a charge of 0 may have been missed.", "The remaining notes are on the crystal's structure and ground state.", "The ground state's band edges weren't searched for again with spin–orbit coupling, so its gap with that may be too wide.", "In r²SCAN+rVV10, a gap as narrow as this crystal's is often half the real one, or less."]}, "run_times": {"this_property": ["Our DFT code, r²SCAN single point (20 atoms, 3×3×3 k-mesh): 43 s on 4 vCPUs (Intel Xeon).", "Our DFT code, r²SCAN single point (20 atoms, 4×4×4 k-mesh): 16 s on 16 vCPUs (Intel Xeon).", "Our DFT code, r²SCAN single point with band energies, 3 runs (20 atoms, 28 k-points): from 14 s (bands at 15 k-points) to 22 s (bands at 46 k-points) on 16 vCPUs (AMD EPYC), summing to 55 s.", "Our DFT code, r²SCAN single point with band energies (20 atoms, 3×3×3 k-mesh, bands at 4 k-points): 22 s on 4 vCPUs (Intel Xeon).", "Our DFT code, HSE06 single point with band energies, 2 runs (20 atoms, 3×3×3 k-mesh): 8.9 min (bands at 4 k-points) and 14 min (bands at 9 k-points) on 32 vCPUs (Intel Xeon).", "Our DFT code, HSE06 single point (20 atoms, 3×3×3 k-mesh): 2.7 min on 32 vCPUs (Intel Xeon).", "Our DFT code, r²SCAN DFPT permittivity and Born charges with their ground state (20 atoms, 3×3×3 k-mesh): 8.7 min on 16 vCPUs (AMD EPYC).", "Our DFT code, r²SCAN DFPT Γ-point phonons with their ground state (20 atoms, 3×3×3 k-mesh): 59 min on 16 vCPUs (Intel Xeon).", "pydefect, finite-size charge corrections, 15 runs: 2 to 5 s each on 4 vCPUs, summing to 44 s.", "Its runs, timed or not, include those on the perfect crystal, and the semilocal search for the defect's structures."]}}